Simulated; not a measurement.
{"formula": "Al2SbAs", "space_group": "I-42d", "property": "Seebeck coefficient against doping and temperature", "of": {"carriers": "holes"}, "method": {"name": "Boltzmann equation at a constant relaxation time, on HSE06's bands with spin–orbit coupling, as our own script fitted them to its levels and r²SCAN's", "program": "The DFT code and BoltzTraP2 26.3.1"}, "notes": ["BoltzTraP2 interpolated the bands from 224 k-points that symmetry leaves distinct, and misses further points near the edges by about 1 meV.", "Each mass is that of one parabolic band with as many holes and the same conductivity or Seebeck coefficient.", "The values without an axis are for grains of all orientations side by side.", "While one sign of carrier conducts, the coefficient depends on how the relaxation time changes with energy, and not on its length. The second set of values has scattering in proportion to the density of states, which in doped crystals missed measurements by more, nearly always falling short, and sometimes had the wrong sign.", "Doping only moves the Fermi level in the static crystal's bands, which is crude at 10²¹ per cm³. Phonon drag and polarons are left out, and whether the crystal can be so doped or so heated isn't calculated.", "The remaining notes are on the crystal's structure and ground state.", "The gap in r²SCAN+rVV10 is typically 20 to 30% too narrow, by our tests.", "With spin–orbit coupling a gap in r²SCAN+rVV10 is usually too narrow, so it needn't be nearer the real one than the gap without."], "caution": "Some of these results are doubtful; see the notes after them.", "structure": {"cell": {"a": 5.914, "c": 11.784}, "sites": [["Al", "8d", 0.2763, 0.25, 0.125], ["Sb", "4a", 0, 0, 0], ["As", "4b", 0, 0, 0.5]], "relaxed_in": "r²SCAN+rVV10", "starting_structure": "a calculated one from the Alexandria database"}, "values": {"net_doping_per_cm3": [1e+18, 1e+19, 1e+20, 1e+21], "seebeck_coefficient_microvolt_per_K": {"300 K": [455, 268, 115, 40], "600 K": [575, 379, 199, 78], "900 K": [645, 448, 259, 111]}, "seebeck_coefficient_with_scattering_by_density_of_states_microvolt_per_K": {"300 K": [344, 172, 62, 17], "600 K": [478, 286, 123, 34], "900 K": [551, 355, 175, 53]}, "seebeck_coefficient_by_axis_microvolt_per_K": {"a": {"300 K": [463, 272, 114, 40], "600 K": [576, 379, 198, 77], "900 K": [644, 447, 258, 110]}, "c": {"300 K": [442, 258, 116, 41], "600 K": [573, 378, 200, 79], "900 K": [646, 449, 261, 114]}}, "conductivity_over_relaxation_time_1e18_per_ohm_m_s": {"300 K": [0.055, 0.54, 5.1, 43], "600 K": [0.05, 0.5, 4.8, 42], "900 K": [0.047, 0.47, 4.6, 41]}, "conductivity_over_relaxation_time_by_axis_1e18_per_ohm_m_s": {"a": {"300 K": [0.052, 0.52, 5.1, 42], "600 K": [0.049, 0.49, 4.8, 41], "900 K": [0.046, 0.46, 4.5, 40]}, "c": {"300 K": [0.061, 0.58, 5.2, 45], "600 K": [0.052, 0.52, 5.0, 44], "900 K": [0.049, 0.49, 4.8, 43]}}, "undoped_seebeck_coefficient_microvolt_per_K": {"900 K": -228}, "undoped_seebeck_coefficient_with_scattering_by_density_of_states_microvolt_per_K": {"900 K": -245}, "undoped_seebeck_coefficient_by_axis_microvolt_per_K": {"a": {"900 K": -266}, "c": {"900 K": -146}}, "undoped_conductivity_over_relaxation_time_1e18_per_ohm_m_s": {"900 K": 0.00024}, "undoped_conductivity_over_relaxation_time_by_axis_1e18_per_ohm_m_s": {"a": {"900 K": 0.00025}, "c": {"900 K": 0.00023}}, "undoped_carriers_of_each_sign_per_cm3": {"900 K": 2000000000000000.0}, "fermi_level_below_the_valence_band_top_eV": {"300 K": [-0.06, 0.01, 0.1, 0.34], "600 K": [-0.19, -0.07, 0.07, 0.33], "900 K": [-0.36, -0.18, 0.02, 0.31]}, "conductivity_mass_in_electron_masses": {"300 K": [0.51, 0.52, 0.55, 0.66], "600 K": [0.56, 0.56, 0.58, 0.67], "900 K": [0.6, 0.6, 0.61, 0.69]}, "seebeck_mass_in_electron_masses": {"300 K": [0.74, 0.78, 0.92, 1.4], "600 K": [0.94, 0.95, 1.0, 1.4], "900 K": [1.1, 1.1, 1.1, 1.4]}, "highest_power_factor_over_relaxation_time_1e10_W_per_m_K2_s": {"300 K": 7.2, "600 K": 26, "900 K": 50}, "doping_at_that_power_factor_per_cm3": {"300 K": 7e+20, "600 K": 8e+20, "900 K": 1e+21}, "seebeck_coefficient_at_that_power_factor_microvolt_per_K": {"300 K": 50, "600 K": 89, "900 K": 111}, "with_a_coefficient_of_at_least_100_microvolt_per_K": {"highest_power_factor_over_relaxation_time_1e10_W_per_m_K2_s": {"300 K": 6.8, "600 K": 25}, "doping_at_that_power_factor_per_cm3": {"300 K": 1e+20, "600 K": 6e+20}, "seebeck_coefficient_at_that_power_factor_microvolt_per_K": {"300 K": 103, "600 K": 102}}, "gap_of_these_bands_eV": 1.68}, "ground_state": {"method": "r²SCAN+rVV10", "program": "dft", "energy_above_hull_meV_per_atom": 18, "magnetic_order": "none"}, "notes_on_the_results": {"notes": ["The bands are r²SCAN's, corrected by a fit to HSE06's own levels at 44 k-points. Near the edges the fit misses a point that is left out of it by about 1 meV, on average.", "The bands have a gap of 1.68 eV, against a gap of 1.43 eV in r²SCAN with spin–orbit coupling.", "Within 0.3 eV of their top, the valence bands have maxima at Γ (one valley) and at Γ (one valley, 0.04 eV lower).", "The undoped values hang on the gap, and the coefficient above all on the assumption that electrons and holes have the same relaxation time. At 900 K they hold only for a perfect crystal, since a real one's defects can outnumber so few carriers. At 900 K the coefficient can be tens of μV/K off, since the sums count no state over 18 kT from the Fermi level. At 300 and 600 K the gap is too wide for the sums to give them.", "The highest power factor is sought among the dopings of 10¹⁷ to 10²¹ per cm³ that give the coefficient the carriers' own sign, and leave the Fermi level within 0.5 eV of the gap. At 900 K it is still rising at one of those limits. At 300 and 600 K its coefficient is under 100 μV/K in size, so the carriers' own conduction of heat would leave a poor thermoelectric."], "on_the_method": {"known_error": "In our only tests with gaps over 1 eV in r²SCAN, on three oxides and TiCoSb, whose gaps reach 2.2 eV, it fell short of all 14 measured coefficients, typically by a third."}}, "run_times": {"this_property": ["r²SCAN single point, 2 runs (8 atoms): 6 s (75 k-points) and 6 s (200 k-points) on 4 vCPUs.", "r²SCAN single point with band energies, 2 runs (8 atoms, 75 k-points): 7 s (bands at 49 k-points) and 7 s (bands at 23 k-points) on 4 vCPUs.", "r²SCAN+SOC single point with band energies, 4 runs (8 atoms, 75 k-points): from 11 s (bands at 16 k-points) to 32 s (bands at 104 k-points) on 16 vCPUs (AMD EPYC), summing to 86 s.", "r²SCAN+SOC single point with band energies (8 atoms, 75 k-points, bands at 8 k-points): 21 s on 4 vCPUs (AMD EPYC).", "Gaussian-process model of a hybrid's correction to the bands, 3 runs: 2 s each on 4 vCPUs (AMD EPYC), summing to 6 s.", "HSE06+SOC single point with band energies, 2 runs (8 atoms, 32 k-points, light settings): 2.8 min (bands at 16 k-points) and 3.8 min (bands at 20 k-points) on 16 vCPUs (AMD EPYC).", "BoltzTraP2, band interpolation and Boltzmann transport (8 atoms, 20 bands, 224 irreducible k-points): 12 s on 4 vCPUs (AMD EPYC).", "BoltzTraP2, band interpolation and search for valleys (8 atoms, 20 bands, 224 irreducible k-points): 10 s on 4 vCPUs (AMD EPYC).", "Together these used 2.2 vCPU-hours."]}}